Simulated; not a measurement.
{"what": "Modifying a surface, as before an etch: OH replaced by Br, on hydroxylated rutile SnO₂(110), with 4.7 terminal OH and 4.7 bridging OH per nm²", "coverage": "12 exchanges in the cell, which is 9.3 per nm², or 2 for each (1×1) cell of the unreconstructed face", "series": "The coverage changes, through 1, 3, 6, 9 and 12 in the cell.", "method": "Plane-wave PAW DFT in our DFT code, with a smooth cutoff centred on 570 eV, a Γ-centred 2×2 mesh, a dipole correction, and Gaussian smearing of 0.02 eV, extrapolated to zero. Slabs and gases were relaxed in r²SCAN+rVV10. RPBE, rev-vdW-DF2 and HSE06 are single points on the r²SCAN+rVV10 structures and lattice, and of those only rev-vdW-DF2 has dispersion. The cell keeps the untreated lattice, so a modified layer can be strained. Energies have no zero-point, thermal or spin–orbit terms, and none is a barrier. Each slab's energy had a search for lower electronic states, spin-polarised ones included (a lighter one in HSE06). Each gas is the lowest of a few shapes, in each functional's own lowest spin, which needn't be the measured ground state.", "starting_surface": "Sn₄₈H₂₄O₁₀₈, over 128.8 Å². The slab was cut from the bulk crystal, with 4 trilayers, of which the lowest 2 are held. Water was split on it, at places that were sought with the learned potential PET-MAD and ranked in r²SCAN+rVV10. Its back has the same ending, which is held too. Binding on this face changes with the number of layers. On the bare slab, split water is bound about 0.1 eV (6%) more weakly than with five or six.", "search": "Basin hopping with short anneals, on the learned potentials PET-MAD-XS and PET-MAD-S (1.6), which have no spin, tried 26,621 structures, with the added atoms on the surface, in its bonds and beneath it. The lowest structures from other starting surfaces and with other added elements were also tried here, first on a learned potential. The surface's own atoms could move, but none was added or lost beyond the exchange, which fixes only the net composition. A structure didn't count if a molecule had come off (but for a hydride that hydrogen bonds hold), if two like added atoms had bonded, if one lay among the held atoms, or if it stood over 6 Å above the starting top. DFT calculated 7 of them and relaxed 3, with PET-MAD-S choosing the optimiser's steps. The lowest in this cell needn't be the real surface's form, nor one that it can reach.", "known_errors": "This surface's values haven't been checked against measurements. On elemental metals, r²SCAN+rVV10 overbound 14 measured adatoms by a mean 12% of their bonds (0.41 eV), and RPBE erred by 5%. Against nine measured enthalpies of reactions among main-group gases, the bare electronic energies were off by a mean 2% (0.16 eV) in r²SCAN+rVV10, 8% in RPBE, 5% in rev-vdW-DF2 and 2% in HSE06. Against four of tungsten's fluorides, which also lack spin–orbit coupling, r²SCAN+rVV10 overbound by a mean 7% (0.9 eV). Removal energies haven't been checked against measurements, and aren't etch rates. They can jump by several eV between coverages, with how well the hole heals. Of about 1,600 whose remaining atoms another calculation also reached, a fifth were over 10% lower with the rest in its lowest known form. RPBE's removal energies can be far below the others'. In one test each on Si, TiN and HfO₂, relaxing the slabs in RPBE at its own volume raised them by 1, 5 and 19% (up to 0.65 eV), which closed under a fifth of that difference. A second search, twice as hard and from another seed, ended over 0.05 eV a cell above or below the first in 3 of 78 plain overlayers, and in 33 of 76 rebuilt layers. Those 33 differed by a median 3% of the mean reaction energy (0.04 eV), and four by over 10%. On the same structures and one k-point, VASP differed from our DFT code by a mean 0.7% in both 173 reaction energies (0.01 eV) and 100 removal energies (0.03 eV).", "doubts": ["Some of these results are doubtful; see the notes after them."], "lowest_structure_in_r²SCAN+rVV10": "The added atoms lie on the surface, and break none of its back bonds.", "reaction_energies_eV (negative is downhill)": [{"reaction": "OH(surface) + HBr(g) → Br(surface) + H₂O(g)", "mean_from_the_starting_surface": {"r²SCAN+rVV10": 0.14, "RPBE": 0.27, "rev-vdW-DF2": 0.1, "HSE06": 0.18}, "methods_on_its_sign": "they agree", "mean_from_9_to_12_in_the_cell": {"r²SCAN+rVV10": 0.98, "RPBE": 1.04, "rev-vdW-DF2": 0.82, "HSE06": 1.04}}, {"reaction": "OH(surface) + 1/2 Br₂(g) → Br(surface) + 1/2 O₂(g) + 1/2 H₂(g)", "mean_from_the_starting_surface": {"r²SCAN+rVV10": 2.1, "RPBE": 2.15, "rev-vdW-DF2": 2.08, "HSE06": 2.25}, "methods_on_its_sign": "they agree"}], "taking_off_an_atom": {"about": "The energy to take one atom of the surface into the gas, alone or with ligands from within 5 Å. PET-MAD-S ranked up to 12 unlike atoms that have enough within that reach, mostly with only their own and the nearest others, and DFT relaxed what the easiest of those left behind. That had no further search, so each value is an upper bound on its reaction's energy in this cell. A lone atom was taken from a modified site. Bonds and moves are net changes, since a like atom can drop into the hole. Only these products were tried.", "from_this_surface": [{"leaves_as": "SnBr₄(g)", "its_unpaired_electrons_in_r²SCAN+rVV10": 0, "energy_eV": {"r²SCAN+rVV10": 2.65, "RPBE": -1.94, "rev-vdW-DF2": 1.74, "HSE06": 0.57}, "methods_on_the_sign": "they disagree, though the two with dispersion agree", "bonds_cut": {"Sn–O": 4, "Sn–Br": 4}, "its_ligands": "It had 2 of its 4 ligands, and took 2 from other atoms.", "atoms_tried": 2, "largest_move_of_the_rest_Å": 0.65}]}, "the_modified_layer": {"about": "All in r²SCAN+rVV10, as means over each group. For the surface's own atoms, two numbers are the values before and after the modification. Bonds are judged by distance. A back bond joins two of the starting surface's atoms, other than H and terminal groups, and counts as broken once it's 25% longer or another atom has gone into it. ICOHP (more negative for a stronger covalent bond, and not a bond energy) and the bond order ICOBI come from our DFT code's own, still provisional projection, and compare only between bonds of the same elements. Bader's charges are left out where their basins are in doubt. Löwdin's depend on the projection, and show only trends.", "added_atoms": [{"atoms": "6 Br, bonded to 1 Sn", "height_over_those_Å": 2.52, "Bader_charge_e": -0.47, "Löwdin_charge_e": -0.25, "Br–Sn": {"length_Å": 2.525, "ICOHP_eV": -4.91, "ICOBI": 0.73}}, {"atoms": "6 Br, bonded to 2 Sn", "height_over_those_Å": 2.06, "Bader_charge_e": -0.47, "Löwdin_charge_e": -0.1, "Br–Sn": {"length_Å": 2.604, "ICOHP_eV": -3.56, "ICOBI": 0.49}}], "lowest_and_highest_added_atom_over_the_starting_top_Å": [-0.44, 0.17], "mean_distance_to_the_nearest_like_added_atom_Å": {"Br": 3.2}, "the_surface's_atoms": [{"atoms": "6 Sn, bonded to 1 Br of the added atoms", "rise_Å": 0.04, "Bader_charge_e": [2.6, 2.46], "change_of_Löwdin_charge_e": -0.17, "back_bonds_an_atom": {"before": 5.0, "kept": 5.0}, "kept_back_bonds": {"to": "O", "length_Å": [2.078, 2.079], "ICOHP_eV": [-4.54, -4.4], "ICOBI": [0.476, 0.464]}}, {"atoms": "6 Sn, bonded to 2 Br of the added atoms", "rise_Å": -0.03, "Bader_charge_e": [2.61, 2.42], "change_of_Löwdin_charge_e": -0.24, "back_bonds_an_atom": {"before": 6.0, "kept": 4.0, "lost_in_the_exchange": 2.0}, "kept_back_bonds": {"to": "O", "length_Å": [2.05, 2.024], "ICOHP_eV": [-4.87, -4.95], "ICOBI": [0.509, 0.524]}}], "broken_back_bonds_in_the_cell": 0, "the_cell's_net_and_summed_absolute_moments_μB": {"after": [0.5, 0.5], "note": "No whole number of unpaired electrons gives that net moment for this count of electrons. It comes from partly filled bands on a coarse mesh, and needn't be real."}}, "levels_eV": {"about": "The edges are the highest filled and lowest empty levels on the mesh, from the vacuum over the top face. The whole slab's are often states of its untreated back, so the upper half's take only levels with a third or more of their weight above about the starting slab's middle, and can jump by 1 eV or more as a level crosses that share. They are a thin slab's, which may be surface states, and aren't the bulk's ionisation energy or electron affinity.", "edges": {"r²SCAN+rVV10": {"before": {"whole_slab": [-7.49, -5.21], "upper_half": [-7.49, -5.21]}, "after": "little or no gap, with the Fermi level at -5.25"}, "HSE06": {"before": {"whole_slab": [-8.39, -5.0], "upper_half": [-8.39, -5.0]}, "after": "little or no gap, with the Fermi level at -5.42"}}, "rise_of_the_vacuum_level_over_the_held_atoms'_potential": {"r²SCAN+rVV10": 0.35, "RPBE": 0.29, "rev-vdW-DF2": 0.24, "HSE06": 0.31}}, "other_structures": {"others_that_r²SCAN+rVV10_relaxed_to_within_0.01_to_0.2_eV_a_cell": 0, "some_with_other_sites_or_bonds (which needn't be the next lowest)": [{"r²SCAN+rVV10_energy_above_this_one_eV_a_cell": 1.34, "added_atoms": "7 Br bonded to 2 Sn; 5 Br bonded to 1 Sn. Broken bonds of the surface's own: 3. New ones: 1."}]}, "structure": {"about": "Relaxed in r²SCAN+rVV10, in Cartesian Å, and without its 126 deepest atoms.", "cell": [[11.709, 0.0, 0.0], [4.018, 10.997, 0.0], [0.0, 0.0, 34.0]], "added": ["Br 7.16 0.92 17.07", "Br 3.32 6.42 17.07", "Br 5.94 8.25 17.07", "Br 12.40 4.59 17.07", "Br 8.56 10.09 17.07", "Br 9.78 2.76 17.07", "Br 13.10 9.17 16.46", "Br 7.86 5.50 16.46", "Br 10.48 7.34 16.46", "Br 11.71 0.00 16.46", "Br 2.62 1.84 16.46", "Br 5.24 3.67 16.46"], "others": ["Sn 9.78 2.75 14.55", "Sn 3.32 6.42 14.55", "Sn 12.40 4.59 14.55", "Sn 7.16 0.92 14.55", "Sn 8.56 10.09 14.55", "Sn 5.94 8.25 14.55", "O 5.38 6.25 14.41", "O 9.23 0.75 14.41", "O 10.63 9.92 14.41", "O 2.76 4.42 14.41", "O 8.00 8.09 14.41", "O 11.85 2.59 14.41", "Sn 14.41 10.09 14.41", "Sn 11.79 8.25 14.41", "Sn 9.17 6.42 14.41", "Sn 3.93 2.75 14.41", "Sn 6.55 4.59 14.41", "Sn 1.31 0.92 14.41", "O 3.87 8.42 14.40", "O 12.96 6.59 14.40", "O 7.71 2.92 14.40", "O 10.34 4.75 14.40", "O 6.49 10.25 14.40", "O 5.09 1.09 14.40", "O 10.48 7.34 13.18", "O 13.10 9.18 13.18", "O 11.70 0.01 13.18", "O 7.85 5.51 13.18", "O 5.23 3.68 13.18", "O 2.61 1.85 13.18"]}, "notes_on_the_results": {"doubts": ["It has little or no gap in r²SCAN+rVV10, and the mesh was chosen for a slab with one.", "In HSE06 the program warned of: small band overlap."]}, "run_times": ["r²SCAN+rVV10 relaxation of the starting surface in our DFT code, with other functionals' single points (180 atoms): 3,320 s on 16 vCPUs (Intel Xeon).", "r²SCAN+rVV10 relaxations of a gas in our DFT code, with other functionals' single points, 6 runs (2 to 5 atoms): 29 to 800 s each on 8 vCPUs (AMD EPYC).", "r²SCAN+rVV10 relaxations with the treatment undone, in our DFT code (180 atoms): 460 s on 16 vCPUs (Intel Xeon).", "HSE06 single points in our DFT code, from r²SCAN+rVV10's states (180 atoms): 2,795 s on 32 vCPUs (AMD EPYC 9755).", "basin hopping on the learned potentials PET-MAD-XS and PET-MAD-S (1.6), 2 runs (168 atoms): 6,515 to 7,109 s each on 16 vCPUs (AMD EPYC).", "r²SCAN+rVV10 relaxations of a coverage's candidates in our DFT code, with other functionals' single points (168 atoms): 9,177 s on 16 vCPUs (Intel Xeon).", "relaxations with a learned potential, and not DFT (168 atoms): 4 s on one shared H100.", "r²SCAN+rVV10 relaxations of the surfaces that products leave behind, in our DFT code, with other functionals' single points (163 atoms): 2,979 s on 16 vCPUs (Intel Xeon).", "HSE06 single points in our DFT code, from r²SCAN+rVV10's states (168 atoms): 108 s on one H100."]}